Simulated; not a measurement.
{"material": "amorphous SiO₂/largely crystalline HfO₂ with an oxide layer of 50% Sr and 50% Y", "family": "dipole layers between amorphous silica and largely crystalline hafnia", "design": {"dopant": "Sr", "codopant": "Y", "share": 50}, "added_cations_1e14_per_cm2": {"Sr": 3.63, "Y": 3.63}, "method": "Learned potentials made this structure. NEP89 quenched the two films, and PET-MAD relaxed them, and then, with every mass set to 25 u, melted the middle of the stack at 5000 K, held it at 3200 K for 4.5 ps, cooled it to 1400 K in 9 ps and then to 100 K, and relaxed it. r²SCAN at 500 eV (PAW, Γ point, dipole correction) then relaxed it for up to 12 steps, towards 0.12 eV/Å. Atoms tagged 0 stayed where the potentials put them, and those tagged 2 moved as one body. The undoped stacks' and crystalline oxides' values were calculated beforehand in the DFT code, with the same PAW files. A threshold shift is the vacuum step of a blank, which is the same stack with a layer of HfO₂, less this stack's.", "check_against_measurements": "This method missed its check: for six elements, differences between mean shifts were 0.32 V off, where 0.25 was allowed and predicting no change gives 0.44. That supports a large change's direction, and not its size. The other quantities are unchecked. Measured with Sr alone, in other stacks: the most negative of five caps of unknown dose (Kirsch et al., Applied Physics Letters, 2008), whose shifts were 0.25 to 0.6 V in size (Sivasubramani et al., VLSI Symposium 2007). Measured with Y alone, in other stacks: −0.14 V for 0.1 nm of its oxide, and −0.22 V for 0.7 nm (Zheng et al., IEEE Transactions on Electron Devices, 2022).", "limits": "There is no silicon channel, gate metal or fixed charge, and the layer was put at the interface by hand. The potentials have no explicit long-range electrostatics. PET-MAD's energies favour large dipoles more than r²SCAN's do, so it probably exaggerates differences between layers. The slab's free faces can set its gap. The melt's height is fixed by an assumed volume for each oxide, which the added thickness mostly repeats.", "note": "This is one small glass. Its step scatters from glass to glass by 0.6 to 1.2 V, depending on the layer, so only the mean of many is a prediction. A state's shares are as the DFT code divides it among the atoms, and another division would give other shares.", "zero_of_the_shifts": "The blank only adds HfO₂ to HfO₂, which should shift nothing, yet its vacuum step lies 0.26 ± 0.05 V from that of the stack with no layer, for an unknown cause. So the zero of these shifts is unsure by about that much, and those from the blank were mostly more negative than the measured ones.", "threshold_shift_of_all_cells_V": {"mean": -0.611, "standard_error": 0.078, "cells": 128, "mean_from_the_stack_with_no_layer": -0.346}, "r2SCAN": {"vacuum_step_hafnia_less_silica_eV": -1.444, "slab_gap_eV": 3.509, "highest_filled_state_shares": {"Si": 0.04, "O": 0.95, "Hf": 0.0, "Sr": 0.0, "Y": 0.0}, "lowest_empty_state_shares": {"Si": 0.0, "O": 0.44, "Hf": 0.53, "Sr": 0.0, "Y": 0.03}, "threshold_shift_V": -0.397, "largest_force_left_eV_per_angstrom": 0.075, "dopants": {"Sr": {"effective_coordination_number": 6.25, "oxygen_bond_angstrom": 2.609, "share_of_its_oxygens_on_Si": 0.7, "share_of_its_oxygens_on_Hf": 0.52}, "Y": {"effective_coordination_number": 5.65, "oxygen_bond_angstrom": 2.284, "share_of_its_oxygens_on_Si": 0.25, "share_of_its_oxygens_on_Hf": 0.85}}, "Si_O_Si_bridges": 41, "oxygens_on_one_Si": 14, "O_O_bonds": 0}, "structure_from_the_learned_potentials": {"cell_angstrom": [10.5, 10.5, 29.0], "elements": "Si O O O O Si Si O O O Si O Si O O Si Si O Si Si O O O O O O O Si O O Si O O O O O O O Si O Si Si O O Si O Si O O O O Si O O O O Si O O O Si O O Si O O Si O O Si Si Si O O O O Hf O O Hf Hf O O O O O Hf O O O O O Hf O O O Hf O O O O O O Hf O O Hf Hf Hf O O O O O Hf O O Hf Hf Hf O O Hf O O Hf O O O O Hf Hf O O Hf O Hf O Hf Hf O Hf Hf O Sr O O O O Sr O O Y Y O Y O Sr O Y O Sr", "tags": "111110100100100011010101010011010011110010011010100100100001111001011011112111211211121112121122212211112122121221111112222221212122112222122222111111111111111111", "positions_angstrom": [[0.122, 2.862, 15.151], [7.69, 0.662, 10.247], [3.512, 9.651, 10.436], [9.697, 10.134, 11.524], [9.108, 6.027, 10.723], [1.683, 9.349, 5.742], [9.103, 6.994, 9.38], [3.358, 4.165, 8.338], [4.925, 0.256, 5.5], [8.573, 8.449, 9.897], [9.61, 0.079, 5.927], [5.833, 0.377, 7.967], [3.201, 0.696, 10.907], [0.012, 7.313, 8.619], [5.95, 8.423, 5.17], [5.747, 9.278, 8.237], [7.668, 2.297, 9.773], [2.684, 5.232, 13.21], [7.364, 8.308, 6.015], [3.733, 4.637, 14.373], [2.105, 6.207, 7.586], [0.267, 4.511, 11.919], [8.967, 1.576, 5.749], [7.074, 4.233, 15.036], [4.511, 8.769, 7.291], [5.671, 8.693, 9.708], [7.072, 8.589, 7.598], [4.584, 9.181, 5.697], [4.613, 3.616, 13.525], [1.769, 0.568, 11.69], [1.116, 0.447, 8.047], [4.173, 1.445, 11.929], [8.209, 4.13, 6.439], [3.106, 8.949, 5.019], [7.318, 9.092, 11.993], [4.405, 5.977, 15.059], [6.275, 2.981, 10.015], [4.766, 7.893, 11.928], [8.014, 2.541, 6.671], [8.266, 6.064, 8.339], [8.273, 9.786, 10.816], [0.682, 6.831, 7.214], [0.907, 7.991, 6.136], [1.107, 8.453, 11.74], [5.937, 8.696, 12.804], [1.533, 2.036, 8.032], [7.882, 3.478, 13.908], [8.243, 2.182, 8.243], [1.125, 3.371, 13.997], [2.145, 10.183, 7.054], [6.48, 2.259, 6.263], [0.781, 9.874, 11.098], [10.131, 0.107, 7.484], [10.202, 5.732, 6.558], [3.076, 4.023, 15.741], [7.892, 6.78, 5.845], [8.597, 5.654, 6.789], [3.987, 2.076, 7.072], [8.492, 9.428, 5.607], [8.34, 4.593, 12.755], [1.083, 4.813, 13.26], [2.11, 4.991, 10.259], [8.874, 3.207, 10.521], [5.31, 1.259, 6.704], [0.48, 10.253, 5.048], [3.364, 1.801, 9.682], [3.064, 2.584, 8.27], [1.018, 10.226, 9.499], [3.717, 6.872, 9.588], [2.675, 5.5, 8.905], [4.263, 8.184, 10.366], [9.246, 4.5, 11.388], [5.326, 10.061, 13.409], [3.301, 9.403, 15.953], [1.968, 9.266, 22.167], [5.506, 10.478, 18.038], [5.322, 1.673, 13.534], [0.444, 6.055, 14.069], [8.966, 9.266, 22.166], [2.344, 8.677, 17.491], [0.181, 4.222, 18.223], [3.718, 8.94, 23.98], [3.665, 0.01, 20.394], [6.3, 7.945, 17.205], [1.298, 8.077, 19.494], [1.964, 1.293, 21.966], [7.231, 9.43, 18.147], [8.562, 8.095, 19.283], [2.084, 4.961, 18.307], [5.467, 4.014, 22.166], [1.945, 0.049, 18.249], [8.968, 4.018, 22.169], [2.174, 6.332, 19.864], [10.489, 8.646, 14.707], [3.717, 1.247, 23.92], [0.216, 6.499, 23.93], [3.719, 10.379, 22.449], [7.035, 5.388, 20.262], [7.217, 6.498, 23.925], [1.968, 4.018, 22.164], [8.589, 6.772, 15.285], [6.523, 2.641, 19.554], [3.781, 2.367, 19.226], [5.331, 0.983, 19.757], [0.22, 3.688, 23.979], [3.441, 7.223, 18.402], [5.467, 7.794, 23.556], [0.216, 10.381, 22.45], [5.46, 4.338, 19.529], [7.216, 3.688, 23.981], [7.166, 0.045, 20.172], [0.216, 8.942, 23.979], [8.965, 1.294, 21.969], [9.072, 0.183, 18.215], [2.082, 1.265, 19.829], [3.8, 5.184, 20.367], [0.235, 0.172, 20.394], [3.443, 5.676, 16.975], [8.86, 6.061, 19.704], [8.966, 7.794, 23.556], [8.968, 6.545, 21.972], [3.718, 6.498, 23.928], [5.466, 2.542, 23.555], [5.465, 1.293, 21.969], [0.217, 1.248, 23.922], [10.224, 9.238, 19.127], [7.215, 8.939, 23.98], [7.619, 10.005, 16.227], [5.465, 6.541, 21.972], [2.002, 6.977, 16.227], [8.967, 2.543, 23.555], [1.966, 7.795, 23.559], [0.03, 4.022, 16.278], [0.587, 2.496, 19.152], [0.217, 5.133, 22.456], [5.468, 9.264, 22.163], [3.718, 5.132, 22.454], [7.218, 1.247, 23.926], [10.372, 6.955, 15.94], [7.218, 5.13, 22.454], [1.966, 6.545, 21.975], [1.967, 2.543, 23.551], [7.218, 10.381, 22.452], [3.717, 3.689, 23.979], [3.038, 1.644, 16.596], [0.649, 1.47, 15.751], [8.875, 4.032, 19.042], [9.158, 2.612, 14.512], [5.253, 5.039, 17.707], [9.22, 7.518, 12.94], [9.865, 6.174, 17.878], [7.111, 2.282, 13.131], [5.494, 9.617, 15.676], [9.716, 10.316, 15.884], [6.291, 7.85, 14.12], [6.615, 6.222, 15.764], [4.994, 1.27, 15.388], [4.314, 3.896, 11.006], [0.28, 5.436, 20.273], [8.78, 1.853, 19.761], [0.223, 8.758, 17.193], [2.349, 7.981, 13.769]]}, "structure_after_r2SCAN": {"cell_angstrom": [10.5, 10.5, 29.0], "elements": "Si O O O O Si Si O O O Si O Si O O Si Si O Si Si O O O O O O O Si O O Si O O O O O O O Si O Si Si O O Si O Si O O O O Si O O O O Si O O O Si O O Si O O Si O O Si Si Si O O O O Hf O O Hf Hf O O O O O Hf O O O O O Hf O O O Hf O O O O O O Hf O O Hf Hf Hf O O O O O Hf O O Hf Hf Hf O O Hf O O Hf O O O O Hf Hf O O Hf O Hf O Hf Hf O Hf Hf O Sr O O O O Sr O O Y Y O Y O Sr O Y O Sr", "tags": "111110100100100011010101010011010011110010011010100100100001111001011011112111211211121112121122212211112122121221111112222221212122112222122222111111111111111111", "positions_angstrom": [[0.337, 2.82, 15.161], [7.786, 0.621, 10.242], [3.558, 9.642, 10.451], [9.775, 10.055, 11.527], [9.187, 5.959, 10.72], [1.683, 9.349, 5.742], [9.131, 6.945, 9.392], [3.358, 4.165, 8.338], [4.925, 0.256, 5.5], [8.6, 8.392, 9.909], [9.61, 0.079, 5.927], [5.833, 0.377, 7.967], [3.254, 0.693, 10.914], [0.012, 7.313, 8.619], [5.95, 8.423, 5.17], [5.747, 9.278, 8.237], [7.751, 2.26, 9.8], [2.867, 5.145, 13.17], [7.364, 8.308, 6.015], [3.921, 4.572, 14.347], [2.105, 6.207, 7.586], [0.368, 4.443, 11.941], [8.967, 1.576, 5.749], [7.257, 4.152, 15.075], [4.511, 8.769, 7.291], [5.697, 8.678, 9.703], [7.072, 8.589, 7.598], [4.584, 9.181, 5.697], [4.827, 3.583, 13.485], [1.813, 0.565, 11.681], [1.116, 0.447, 8.047], [4.229, 1.428, 11.938], [8.209, 4.13, 6.439], [3.106, 8.949, 5.019], [7.406, 9.043, 11.996], [4.592, 5.908, 15.037], [6.367, 2.937, 10.119], [4.836, 7.86, 11.927], [8.014, 2.541, 6.671], [8.266, 6.064, 8.339], [8.344, 9.738, 10.817], [0.682, 6.831, 7.214], [0.907, 7.991, 6.136], [1.226, 8.435, 11.733], [6.03, 8.643, 12.797], [1.533, 2.036, 8.032], [8.056, 3.385, 13.946], [8.243, 2.182, 8.243], [1.314, 3.316, 13.981], [2.145, 10.183, 7.054], [6.48, 2.259, 6.263], [0.862, 9.849, 11.089], [10.131, 0.107, 7.484], [10.202, 5.732, 6.558], [3.289, 3.94, 15.719], [7.892, 6.78, 5.845], [8.597, 5.654, 6.789], [3.987, 2.076, 7.072], [8.492, 9.428, 5.607], [8.453, 4.492, 12.764], [1.253, 4.753, 13.236], [2.077, 5.004, 10.248], [8.991, 3.147, 10.509], [5.31, 1.259, 6.704], [0.48, 10.253, 5.048], [3.391, 1.797, 9.68], [3.064, 2.584, 8.27], [1.048, 10.206, 9.489], [3.739, 6.858, 9.592], [2.675, 5.5, 8.905], [4.298, 8.164, 10.371], [9.352, 4.433, 11.397], [5.426, 10.013, 13.395], [3.534, 9.332, 15.983], [2.204, 9.207, 22.171], [5.749, 10.432, 18.018], [5.471, 1.623, 13.5], [0.653, 6.008, 14.054], [9.202, 9.207, 22.17], [2.548, 8.578, 17.483], [0.412, 4.147, 18.227], [3.954, 8.881, 23.984], [3.906, -0.059, 20.396], [6.526, 7.888, 17.189], [1.503, 7.98, 19.483], [2.2, 1.235, 21.97], [7.459, 9.361, 18.139], [8.804, 8.036, 19.288], [2.308, 4.897, 18.294], [5.703, 3.956, 22.17], [2.125, -0.062, 18.267], [9.204, 3.959, 22.173], [2.411, 6.256, 19.861], [10.73, 8.598, 14.701], [3.953, 1.188, 23.924], [0.452, 6.44, 23.934], [3.955, 10.32, 22.453], [7.276, 5.344, 20.256], [7.454, 6.439, 23.929], [2.204, 3.959, 22.168], [8.8, 6.742, 15.228], [6.745, 2.59, 19.575], [3.982, 2.257, 19.181], [5.561, 0.929, 19.746], [0.456, 3.629, 23.983], [3.668, 7.145, 18.387], [5.703, 7.735, 23.56], [0.452, 10.322, 22.454], [5.713, 4.302, 19.536], [7.452, 3.63, 23.985], [7.392, -0.014, 20.172], [0.452, 8.883, 23.983], [9.201, 1.236, 21.973], [9.306, 0.118, 18.206], [2.306, 1.171, 19.83], [4.034, 5.107, 20.369], [0.457, 0.109, 20.402], [3.672, 5.601, 16.963], [9.104, 6.005, 19.706], [9.202, 7.736, 23.56], [9.204, 6.487, 21.976], [3.955, 6.439, 23.932], [5.703, 2.484, 23.559], [5.701, 1.234, 21.973], [0.453, 1.189, 23.926], [10.461, 9.184, 19.112], [7.451, 8.88, 23.984], [7.854, 9.934, 16.218], [5.701, 6.482, 21.976], [2.206, 6.902, 16.222], [9.203, 2.484, 23.559], [2.202, 7.736, 23.563], [0.268, 3.998, 16.271], [0.835, 2.408, 19.104], [0.454, 5.074, 22.46], [5.704, 9.206, 22.168], [3.954, 5.073, 22.458], [7.454, 1.188, 23.93], [10.573, 6.884, 15.933], [7.454, 5.071, 22.458], [2.202, 6.487, 21.979], [2.203, 2.484, 23.556], [7.454, 10.322, 22.456], [3.953, 3.63, 23.983], [3.261, 1.576, 16.633], [0.876, 1.439, 15.776], [9.122, 3.958, 19.079], [9.36, 2.569, 14.556], [5.475, 4.986, 17.715], [9.456, 7.529, 12.905], [10.07, 6.097, 17.866], [7.308, 2.147, 13.202], [5.716, 9.595, 15.673], [9.948, 10.266, 15.886], [6.404, 7.805, 14.112], [6.829, 6.181, 15.713], [5.174, 1.232, 15.353], [4.369, 3.879, 10.994], [0.526, 5.358, 20.266], [9.006, 1.782, 19.759], [0.424, 8.673, 17.179], [2.528, 7.962, 13.768]]}, "run_times": ["melt and quench of 2 cells with the learned potential PET-MAD, 64 runs (162 atoms): 1,998 to 7,492 s each on 4 vCPUs (AMD EPYC, Intel Xeon).", "r²SCAN relaxation, 128 runs (162 atoms): 122 to 1,138 s each on 16 vCPUs (AMD EPYC, Intel Xeon).", "HSE06 single point, 4 runs (162 atoms): 464 to 1,174 s each on 16 vCPUs (AMD EPYC, Intel Xeon)."]}